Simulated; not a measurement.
{"series": "The ions of HfCl₃₋ₙ(NEtMe)ₙ, in the gas", "what_changes": "the number of Cl ligands that NEtMe replaces, n", "about": "These values are gathered from the members' own records, and the series may have further members that aren't given here. A pair of members is compared in the methods that have both. The methods disagree on it if two put it in opposite orders, each by more than any stated margin, and it's otherwise too close to tell if one is within that margin. Signs are counted likewise. A percentage is null where the mean size is within the margin. Agreement between methods doesn't show that they're right.", "quantities": [{"quantity": "the vertical ionisation energy, in eV", "methods_and_checks": ["Single points in PySCF, in a triple-zeta basis with diffuse functions (quadruple zeta for CCSD(T)), on ωB97X-D3(BJ) structures, with a shared spin–orbit shift and, unless the value is vertical, zero-point energy. A member may never have been made. The check that follows covers only the members that are marked as within it. On 24 measured vertical ionisation energies of transition metals' compounds (d⁰ and d¹⁰ halides and oxides, metallocenes and two carbonyls), ωB97M-V is off by a mean of 0.22 eV (2.3%), which passes the limit of 5% that was set beforehand, as do its trends."], "members": [{"member": "HfCl3", "ωB97M-V": 8.03, "PBE0-D3(BJ)": 8.06, "r²SCAN-D4": 8.1, "B2GP-PLYP-D3(BJ)": 8.01, "CCSD(T)": 8.01}, {"member": "HfCl2(NEtMe)", "ωB97M-V": 6.94, "PBE0-D3(BJ)": 6.95, "r²SCAN-D4": 7.01, "B2GP-PLYP-D3(BJ)": 6.88, "CCSD(T)": 6.91}, {"member": "Hf(NEtMe)3", "ωB97M-V": 5.3, "PBE0-D3(BJ)": 5.31, "r²SCAN-D4": 5.33, "B2GP-PLYP-D3(BJ)": 5.22}], "agreement": {"margin": 0.05, "all methods": {"on_each_member's_sign": {"agree": 3, "disagree": 0}, "on_each_pair's_order": {"agree": 3, "disagree": 0}}, "PBE0-D3(BJ) against ωB97M-V": {"on_each_member's_sign": {"agree": 3, "disagree": 0}, "on_each_pair's_order": {"agree": 3, "disagree": 0}, "mean_difference": 0.0167, "mean_absolute_difference_as_percent_of_the_mean_size": 0.2, "mean_absolute_difference_in_changes_between_members_as_percent_of_their_mean_size": 0.7}, "r²SCAN-D4 against ωB97M-V": {"on_each_member's_sign": {"agree": 3, "disagree": 0}, "on_each_pair's_order": {"agree": 3, "disagree": 0}, "mean_difference": 0.0567, "mean_absolute_difference_as_percent_of_the_mean_size": 0.8, "mean_absolute_difference_in_changes_between_members_as_percent_of_their_mean_size": 1.5}, "B2GP-PLYP-D3(BJ) against ωB97M-V": {"on_each_member's_sign": {"agree": 3, "disagree": 0}, "on_each_pair's_order": {"agree": 3, "disagree": 0}, "mean_difference": -0.0533, "mean_absolute_difference_as_percent_of_the_mean_size": 0.8, "mean_absolute_difference_in_changes_between_members_as_percent_of_their_mean_size": 2.2}, "CCSD(T) against ωB97M-V": {"on_each_member's_sign": {"agree": 2, "disagree": 0}, "on_each_pair's_order": {"agree": 1, "disagree": 0}, "mean_difference": -0.025, "mean_absolute_difference_as_percent_of_the_mean_size": 0.3, "mean_absolute_difference_in_changes_between_members_as_percent_of_their_mean_size": 0.9}}}, {"quantity": "the adiabatic ionisation energy, in eV", "methods_and_checks": ["Single points in PySCF, in a triple-zeta basis with diffuse functions (quadruple zeta for CCSD(T)), on ωB97X-D3(BJ) structures, with a shared spin–orbit shift and, unless the value is vertical, zero-point energy. A member may never have been made. Each ion has the lowest form that any start reached. Other isomers weren't searched for, and may lie lower. The check that follows covers only the members that are marked as within it. On 23 measured adiabatic ionisation energies of transition metals' compounds (small oxides, carbonyls, Cp compounds and three monofluorides), ωB97M-V is off by a mean of 0.22 eV (2.9%), which passes the limit of 5% that was set beforehand, as do its trends."], "members": [{"member": "HfCl3", "ωB97M-V": 7.78, "PBE0-D3(BJ)": 7.75, "r²SCAN-D4": 7.78, "B2GP-PLYP-D3(BJ)": 7.75, "CCSD(T)": 7.8}, {"member": "HfCl2(NEtMe)", "note": "HfCl2(NEtMe)⁺ has 2 new Hf–C contacts at a bonding distance (2.43, 2.62 Å) and 1 new Hf–H contact at a bonding distance (2.36 Å). So this value isn't comparable with an intact ion's.", "ωB97M-V": 6.41, "PBE0-D3(BJ)": 6.39, "r²SCAN-D4": 6.42, "B2GP-PLYP-D3(BJ)": 6.37, "CCSD(T)": 6.46}, {"member": "Hf(NEtMe)3", "note": "Hf(NEtMe)3⁺ has 2 new Hf–C contacts at a bonding distance (2.69 Å). So this value isn't comparable with an intact ion's.", "ωB97M-V": 4.81, "PBE0-D3(BJ)": 4.81, "r²SCAN-D4": 4.82, "B2GP-PLYP-D3(BJ)": 4.74}], "agreement": {"margin": 0.05, "all methods": {"on_each_member's_sign": {"agree": 3, "disagree": 0}, "on_each_pair's_order": {"agree": 3, "disagree": 0}}, "PBE0-D3(BJ) against ωB97M-V": {"on_each_member's_sign": {"agree": 3, "disagree": 0}, "on_each_pair's_order": {"agree": 3, "disagree": 0}, "mean_difference": -0.0167, "mean_absolute_difference_as_percent_of_the_mean_size": 0.3, "mean_absolute_difference_in_changes_between_members_as_percent_of_their_mean_size": 1.0}, "r²SCAN-D4 against ωB97M-V": {"on_each_member's_sign": {"agree": 3, "disagree": 0}, "on_each_pair's_order": {"agree": 3, "disagree": 0}, "mean_difference": 0.00667, "mean_absolute_difference_as_percent_of_the_mean_size": 0.1, "mean_absolute_difference_in_changes_between_members_as_percent_of_their_mean_size": 0.3}, "B2GP-PLYP-D3(BJ) against ωB97M-V": {"on_each_member's_sign": {"agree": 3, "disagree": 0}, "on_each_pair's_order": {"agree": 3, "disagree": 0}, "mean_difference": -0.0467, "mean_absolute_difference_as_percent_of_the_mean_size": 0.7, "mean_absolute_difference_in_changes_between_members_as_percent_of_their_mean_size": 1.3}, "CCSD(T) against ωB97M-V": {"on_each_member's_sign": {"agree": 2, "disagree": 0}, "on_each_pair's_order": {"agree": 1, "disagree": 0}, "mean_difference": 0.035, "mean_absolute_difference_as_percent_of_the_mean_size": 0.5, "mean_absolute_difference_in_changes_between_members_as_percent_of_their_mean_size": 2.2}}}, {"quantity": "the adiabatic electron affinity, in eV", "methods_and_checks": ["Single points in PySCF, in a triple-zeta basis with diffuse functions (quadruple zeta for CCSD(T)), on ωB97X-D3(BJ) structures, with a shared spin–orbit shift and, unless the value is vertical, zero-point energy. A member may never have been made. Each ion has the lowest form that any start reached. Other isomers weren't searched for, and may lie lower. The check that follows covers only the members that are marked as within it. On 36 measured adiabatic electron affinities of transition metals' compounds (mostly oxides and carbonyls, with only two halides), ωB97M-V is off by a mean of 0.20 eV (9.8%), which passes the limit of 12% that was set beforehand, as do its trends."], "members": [{"member": "HfCl3", "ωB97M-V": 1.34, "PBE0-D3(BJ)": 1.2, "r²SCAN-D4": 1.1, "B2GP-PLYP-D3(BJ)": 1.33, "CCSD(T)": 1.45}, {"member": "HfCl2(NEtMe)", "ωB97M-V": 0.84, "PBE0-D3(BJ)": 0.71, "r²SCAN-D4": 0.63, "B2GP-PLYP-D3(BJ)": 0.84, "CCSD(T)": 0.98}, {"member": "Hf(NEtMe)3", "note": "Hf(NEtMe)3⁻ holds its electron so weakly that more diffuse functions might bind it markedly more.", "ωB97M-V": 0.07, "PBE0-D3(BJ)": 0.03, "r²SCAN-D4": 0.03, "B2GP-PLYP-D3(BJ)": 0.14}], "agreement": {"margin": 0.05, "all methods": {"on_each_member's_sign": {"agree": 2, "disagree": 0, "too_close_to_tell": 1}, "on_each_pair's_order": {"agree": 3, "disagree": 0}}, "PBE0-D3(BJ) against ωB97M-V": {"on_each_member's_sign": {"agree": 2, "disagree": 0, "too_close_to_tell": 1}, "on_each_pair's_order": {"agree": 3, "disagree": 0}, "mean_difference": -0.103, "mean_absolute_difference_as_percent_of_the_mean_size": 13.8, "mean_absolute_difference_in_changes_between_members_as_percent_of_their_mean_size": 7.9}, "r²SCAN-D4 against ωB97M-V": {"on_each_member's_sign": {"agree": 2, "disagree": 0, "too_close_to_tell": 1}, "on_each_pair's_order": {"agree": 3, "disagree": 0}, "mean_difference": -0.163, "mean_absolute_difference_as_percent_of_the_mean_size": 21.8, "mean_absolute_difference_in_changes_between_members_as_percent_of_their_mean_size": 15.7}, "B2GP-PLYP-D3(BJ) against ωB97M-V": {"on_each_member's_sign": {"agree": 3, "disagree": 0}, "on_each_pair's_order": {"agree": 3, "disagree": 0}, "mean_difference": 0.02, "mean_absolute_difference_as_percent_of_the_mean_size": 3.6, "mean_absolute_difference_in_changes_between_members_as_percent_of_their_mean_size": 6.3}, "CCSD(T) against ωB97M-V": {"on_each_member's_sign": {"agree": 2, "disagree": 0}, "on_each_pair's_order": {"agree": 1, "disagree": 0}, "mean_difference": 0.125, "mean_absolute_difference_as_percent_of_the_mean_size": 11.5, "mean_absolute_difference_in_changes_between_members_as_percent_of_their_mean_size": 6.0}}}, {"quantity": "the peak of the total cross section for ionisation by electrons, in Å²", "methods_and_checks": ["The binary-encounter-Bethe (BEB) model, on PySCF's Hartree–Fock orbitals with its threshold moved to DFT's ionisation energy, or on G₀W₀'s levels from ωB97X-D3(BJ). Both have core potentials beyond Ne. On 1 measured peak cross section of a transition metal's compound, BEB on Hartree–Fock's levels is off by 0.30 Å² (2.0%), but that is too few to judge."], "members": [{"member": "HfCl3", "BEB on Hartree–Fock's levels": 13.0, "BEB on G₀W₀'s levels": 14.5}, {"member": "HfCl2(NEtMe)", "BEB on Hartree–Fock's levels": 20.3, "BEB on G₀W₀'s levels": 22.9}, {"member": "Hf(NEtMe)3", "BEB on Hartree–Fock's levels": 35.7, "BEB on G₀W₀'s levels": 41.3}], "agreement": {"BEB on G₀W₀'s levels against BEB on Hartree–Fock's levels": {"on_each_member's_sign": {"agree": 3, "disagree": 0}, "on_each_pair's_order": {"agree": 3, "disagree": 0}, "mean_difference": 3.23, "mean_absolute_difference_as_percent_of_the_mean_size": 14.1, "mean_absolute_difference_in_changes_between_members_as_percent_of_their_mean_size": 18.1}}}, {"quantity": "the mean static electronic polarisability, in Å³", "methods_and_checks": ["ωB97M-V without its VV10 term, in PySCF, with all electrons in x2c-TZVPPall and diffuse functions. The polarisability is the electronic part alone, from the dipole in small static fields. The check that follows covers only the members that are marked as within it. On 16 measured polarisabilities (of hydrides, halides, three metallocenes and OsO4), ωB97M-V is off by a mean of 0.31 Å³ (3.6%), which passes the limit of 6% that was set beforehand, as do its trends."], "members": [{"member": "HfCl3", "ωB97M-V": 12.6}, {"member": "HfCl2(NEtMe)", "ωB97M-V": 18.0}, {"member": "Hf(NEtMe)3", "ωB97M-V": 29.2}]}]}